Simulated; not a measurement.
{"formula": "Ca2PtO4", "space_group": "Cmmm", "property": "relaxed structure and formation energy", "method": {"name": "r²SCAN", "program": "our DFT code", "known_error": "On oxides and halides in our tests, it missed measured formation enthalpies by 0.07 eV per atom and volumes by 1% on average. Its competing phases and elements may have used one too. Put on one zero, their energies agreed within 0.13 meV per atom in nine of ten, but about one magnetic run in fifty ended in another state."}, "notes": ["A learned potential took the relaxation's first steps, and DFT finished it. No distortion of lower symmetry was looked for, except any that an order of spins or orbitals brings, so the crystal may be unstable against one.", "The values with spin–orbit coupling rest on a further run, with no atom moved. All the others leave it out. In our tests on six compounds, our DFT code and VASP differed by 0.01 eV per atom on average in the coupling's effect on the formation energy.", "The hull is built from a list of measured and predicted phases of these elements, in the same method. Most of those were relaxed by a learned potential and then loosely by DFT, which in a few left the potential's cell as it was.", "In our tests the cohesive energies of 22 transition metals missed by 0.4 eV per atom on average, and a compound carries its elements' errors in proportion.", "A label such as O1 counts that element's sites, in the structure's order.", "The formation energy is relative to fcc Ca, fcc Pt and O₂ molecules.", "In our tests on compounds of Rh, Ir, Pd, Pt or Au with oxygen or a halogen, the gap in r²SCAN was typically 30 to 50% narrower than HSE06's, which may itself be too wide."], "values": {"formation_energy_eV_per_atom": -2.206, "energy_above_hull_meV_per_atom": 6, "cohesive_energy_eV_per_atom": 5.24, "band_gap_eV": 1.69, "gap_is_direct": false, "least_direct_gap_eV": 1.98, "density_g_per_cm3": 5.58, "volume_Å3_per_atom": 14.41, "magnetic_order": "none", "formation_energy_with_spin_orbit_eV_per_atom": -2.219, "band_gap_with_spin_orbit_eV": 1.74, "least_direct_gap_with_spin_orbit_eV": 2.02, "dimensions_of_bonding": 3, "is_polar": false, "nearest_neighbours_Å": {"Pt–O": 2.06, "Ca–O": 2.34}, "neighbours": {"Ca": "6 O (2 at 2.34 and 4 at 2.35 Å) [CaO₆ octahedron, angles 77 to 103°]", "Pt": "6 O at 2.06 Å [PtO₆ octahedron, angles 77 to 103°]", "O1": "2 Pt at 2.06 Å (103° apart) and 2 Ca at 2.34 Å", "O2": "1 Pt at 2.06 Å and 4 Ca at 2.35 Å"}, "shortest_distances_of_other_pairs_Å": {"Ca–Ca": 3.23, "Pt–Pt": 3.23, "Ca–Pt": 3.28}, "lowest_mixture_of_other_formulas": [{"formula": "CaPtO3", "space_group": "Cmcm", "share_of_atoms": 0.571, "formation_energy_eV_per_atom": -1.793, "structure_is_from": "the Materials Project"}, {"formula": "Ca6PtO8", "space_group": "Fm-3m", "share_of_atoms": 0.429, "formation_energy_eV_per_atom": -2.756, "structure_is_by_analogy": true}], "energy_above_that_mixture_meV_per_atom": 0}, "structure": {"cell": {"a": 6.782, "b": 9.212, "c": 3.229}, "sites": [["Ca", "4e", 0.25, 0.25, 0], ["Pt", "2c", 0.5, 0, 0.5], ["O", "4g", 0.3115, 0, 0], ["O", "4j", 0, 0.2759, 0.5]], "relaxed_in": "r²SCAN", "before_relaxation": {"source": "a calculated one, made by putting other elements into a structure from the Materials Project or the Crystallography Open Database and relaxing it with the learned potential PET-OMat", "space_group": "Cmmm", "cell": {"a": 6.832, "b": 9.291, "c": 3.265}, "sites": [["Ca", "4e", 0.25, 0.25, 0], ["Pt", "2c", 0.5, 0, 0.5], ["O", "4g", 0.3116, 0, 0], ["O", "4j", 0, 0.2753, 0.5]]}}, "notes_on_the_results": {"notes": ["Through its 6 O, Ca shares edges with 4 Ca and 4 Pt, and corners with 6 Ca (Ca–O–Ca 159 to 168°). Through its 6 O, Pt shares edges with 8 Ca and 2 Pt.", "The crystal lies 6 meV per atom above another structure of this formula, one from OQMD in space group Pbam. That structure has a formation energy of −2.213 eV per atom and 12.5 Å³ per atom, and is listed with 14 atoms in its primitive cell. On its own mesh of k-points, that structure's gap is 1.5 eV in r²SCAN.", "No moments survive from a start with parallel spins.", "The band gap is indirect, from the zone-boundary point k = (0, 0, 0.5) to a point near k = (0.44, 0, 0.33). The least direct gap lies at a point near k = (0.28, 0, 0.4). Here k is in the reciprocal axes of the conventional cell."]}, "run_times": {"relaxation_and_ground_state": ["Our DFT code, r²SCAN single point, 3 runs (7 atoms): from 5 s (54 k-points) to 9 s (384 k-points) on 4 vCPUs (AMD EPYC), summing to 23 s.", "Our DFT code, r²SCAN relaxation (7 atoms, 96 k-points, 5 steps): 7 s on 4 vCPUs (AMD EPYC).", "Our DFT code, r²SCAN single point with band energies, 3 runs (7 atoms, 96 k-points): from 6 s (bands at 7 k-points) to 9 s (bands at 117 k-points) on 4 vCPUs (AMD EPYC), summing to 22 s.", "Our DFT code, r²SCAN+SOC single point with band energies (7 atoms, 54 k-points, bands at 13 k-points): 10 s on 4 vCPUs (AMD EPYC).", "Together these used 4.1 vCPU-minutes."]}}